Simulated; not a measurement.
{"formula": "Na3Li3Sc2F12", "space_group": "Ia-3d", "property": "spin–orbit splittings at the band edges", "method": {"name": "r²SCAN with spin–orbit coupling", "program": "dft", "known_error": "In our tests on 11 semiconductors with no atom heavier than tellurium, r²SCAN's split-off energies were typically 5% under the measured ones (in Carrier and Wei, arXiv:cond-mat/0403409), while its gaps are usually too narrow, and its spin splittings have had only one test against measurement (Sakano et al., arXiv:1205.3005)."}, "notes": ["The bands, and so the gap, were made self-consistent with spin–orbit coupling, with no atom moved.", "The crystal has an inversion, which with time reversal keeps every level twofold, so no band's spins are split.", "The remaining notes are on the crystal's structure and ground state.", "The gap of a halide in r²SCAN is typically 25 to 35% too narrow, by our tests."], "values": {"r²SCAN_gap_without_the_coupling_eV": 7.8, "r²SCAN_gap_with_the_coupling_eV": 7.8, "valence_top_at": "H", "conduction_bottom_at": "Γ", "valence_spin_splitting_meV": 0, "valence_spin_splitting_coefficient_α_eV_Å": 0, "conduction_spin_splitting_meV": 0, "conduction_spin_splitting_coefficient_α_eV_Å": 0}, "structure": {"cell": {"a": 12.483}, "sites": [["Na", "24c", 0.125, 0, 0.25], ["Li", "24d", 0.375, 0, 0.25], ["Sc", "16a", 0, 0, 0], ["F", "96h", 0.0304, 0.0525, 0.6496]], "relaxed_in": "r²SCAN", "starting_structure": "a measured one from the Crystallography Open Database"}, "ground_state": {"method": "r²SCAN", "program": "dft", "energy_above_hull_meV_per_atom": 0, "magnetic_order": "none"}, "notes_on_the_results": {"notes": ["Without the coupling, neither edge is a threefold level that lies clear of the other bands, so no split-off energy is given."]}, "run_times": {"this_property": ["r²SCAN+SOC single point with band energies (80 atoms, 3×3×3 k-mesh, with a search for the band edges over many further k-points): 41 s on 16 vCPUs (AMD EPYC)."]}}